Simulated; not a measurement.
{"formula": "MgHgS2", "space_group": "P3m1", "property": "point defect", "of": {"defect": "Hg on Mg's site"}, "method": {"name": "DD-RSH-CAM supercell at one k-point, with the atoms held where r²SCAN left them after a search in PBEsol, and corrected for its size", "program": "VASP 6.6.1, with our DFT code for the band gap and the permittivities, and pydefect 0.10.1 for the correction"}, "notes": ["Charges from +4 to −2 were calculated, in a supercell of 48 atoms whose images lie 10.6 Å apart. There, at one mean-value k-point, away from Γ, VASP relaxed 23 defect structures with PBEsol, and then, with r²SCAN, the best at each charge that the defect held. A relaxation stops, often at its first step in the second functional, once it is predicted to gain under 4 meV more in the first or 8 meV in the second, and that gain is counted. One that runs out of steps may have up to 50 meV left. The size correction (after Kumagai and Oba) uses a static permittivity of 10.0 to 12.1 by axis.", "An electron that might trap itself beside it wasn't sought. This Hg has no valence electron left to give once the defect's charge is 0, so at +4 the further holes are on the host's atoms. Only the nearest neighbours are listed, so longer bonds may be left out."], "caution": "The crystal's structure or ground state is in some doubt; see the notes after the results.", "structure": {"cell": {"a": 4.108, "c": 6.66}, "sites": [["Mg", "1a", 0, 0, 0], ["Hg", "1b", "1/3", "2/3", 0.4892], ["S", "1a", 0, 0, 0.6309], ["S", "1b", "1/3", "2/3", 0.105]], "relaxed_in": "r²SCAN", "starting_structure": "a calculated one from the Open Quantum Materials Database"}, "values": {"host_band_gap_eV": 2.3, "stable_charges": [4, 0], "transition_levels": [{"charges": "+4/0", "above_valence_band_eV": 0.4, "below_conduction_band_eV": 1.91}]}, "ground_state": {"method": "r²SCAN", "program": "our DFT code", "energy_above_hull_meV_per_atom": 40, "magnetic_order": "none"}, "notes_on_the_results": {"notes": ["VASP then ran DD-RSH-CAM on five of the defect's structures and on the perfect cell, with the atoms held. Those are the states that were stable in r²SCAN or might become so, and the hybrid hasn't tested any other charge. The valence-band top is the perfect cell's highest level, moved by r²SCAN's step from its k-point to the true top, and the gap of 2.3 eV is DD-RSH-CAM's by our DFT code. These values leave out spin–orbit coupling, which narrows the ground state's gap by 0.03 eV. DD-RSH-CAM's share of exact exchange falls from 100% at short range to 18% at long range, which is the inverse of the crystal's electronic permittivity, and is half way between at 0.4 Å.", "As the Fermi level rises through the gap, the defect's charge goes from +4 to 0. (+4/0) lies 0.40 eV above the valence-band top and 1.91 eV below the conduction-band bottom. It takes more than one electron at once (negative U), and there the charge +3 lies 0.57 eV higher, +2 lies 0.13 eV higher and +1 lies 1.82 eV higher. No negative state was found to be stable in the gap.", "Counting from the valence-band top, the study from r²SCAN's energies, in HSE06's gap of 1.7 eV, has (+4/0) at 0.03 eV. That puts (+4/0) 1.70 eV below HSE06's conduction-band bottom.", "At a charge of 0, it has 4 S at 2.59 Å, where Mg had 4 S at 2.47 Å. At a charge of +4, it has 2 S at 2.37 Å, where Mg had 4 S at 2.47 Å (of which 2 S are now 3.05 to 3.51 Å away), and lies 1.0 Å off the site, and one S atom has moved 2.1 Å off its site, and two S have formed a bond of 2.09 Å.", "The remaining notes are on the crystal's structure and ground state.", "Another structure of this formula, one from Alexandria in space group Pna2_1, lies 5 meV per atom below the crystal.", "Without spin–orbit coupling, a narrow gap in r²SCAN of a compound of Sb, Te, Hg or Tl can be too wide as well as too narrow."], "on_the_method": {"known_error": "This sort of defect wasn't checked systematically, but donors' levels deeper than 0.1 eV were 0.4 eV from measured ones on average, and anion vacancies' 0.2 eV."}}, "run_times": {"this_property": ["Our DFT code, r²SCAN DFPT permittivity and Born charges with their ground state (4 atoms, 288 k-points, 1,125-point k-mesh for the density and further k-points of its own for the field's response): 47 s on 4 vCPUs (AMD EPYC).", "Our DFT code, RPA@r²SCAN dielectric matrix at one q-point with its ground state (4 atoms, 9 k-points, 874 empty bands, 150 eV screening cutoff): 25 s on 4 vCPUs (Intel Xeon).", "Our DFT code, DD-RSH-CAM single point (4 atoms, 196 k-points): 34 s on 16 vCPUs (Intel Xeon).", "Our DFT code, r²SCAN single point (4 atoms, 144 k-points): 5 s on 4 vCPUs (Intel Xeon).", "Our DFT code, HSE06 single point (4 atoms, 196 k-points): 22 s on 16 vCPUs (Intel Xeon).", "Our DFT code, r²SCAN single point with band energies (4 atoms, 240 k-points, bands at 4 k-points): 5 s on 4 vCPUs (Intel Xeon).", "Our DFT code, r²SCAN DFPT Γ-point phonons, permittivity and Born charges with their ground state (4 atoms, 288 k-points, 1,125-point k-mesh for the density and further k-points of its own for the field's response): 25 s on 16 vCPUs (AMD EPYC).", "pydefect, finite-size charge corrections, 27 runs: 2 to 6 s each on 4 vCPUs, summing to 61 s.", "Its runs, timed or not, include those on the perfect crystal, and the semilocal search for the defect's structures."]}}